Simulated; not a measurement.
{"formula": "MgTa2O6", "space_group": "P321", "property": "Seebeck coefficient against doping and temperature", "of": {"carriers": "electrons"}, "method": {"name": "Boltzmann equation at a constant relaxation time, on r²SCAN's bands with spin–orbit coupling", "program": "The DFT code and BoltzTraP2 26.3.1", "known_error": "In our only tests with gaps over 1 eV in r²SCAN, on three oxides and TiCoSb, whose gaps reach 2.2 eV, it fell short of all 14 measured coefficients, typically by a third."}, "notes": ["BoltzTraP2 interpolated the bands from 68 k-points that symmetry leaves distinct, and misses further points near the edges by about 5 meV.", "Each mass is that of one parabolic band with as many electrons and the same conductivity or Seebeck coefficient.", "The values without an axis are for grains of all orientations side by side.", "While one sign of carrier conducts, the coefficient depends on how the relaxation time changes with energy, and not on its length. The second set of values has scattering in proportion to the density of states, which in doped crystals missed measurements by more, nearly always falling short, and sometimes had the wrong sign.", "Doping only moves the Fermi level in the static crystal's bands, which is crude at 10²¹ per cm³. Phonon drag and polarons are left out, and whether the crystal can be so doped or so heated isn't calculated.", "The remaining notes are on the crystal's structure and ground state.", "In a wide-gap oxide of Ti, V, Nb, Ta, Mo or W, the gap in r²SCAN is typically 0 to 15% below the measured edge of absorption, by our tests."], "caution": "Some of these results are doubtful; see the notes after them.", "structure": {"cell": {"a": 8.681, "c": 4.549}, "sites": [["Mg", "1a", 0, 0, 0], ["Mg", "2d", "1/3", "2/3", 0.4937], ["Ta", "3e", 0.636, 0, 0], ["Ta", "3f", 0.301, 0, 0.5], ["O", "6g", 0.1017, 0.5414, 0.7379], ["O", "6g", 0.1095, 0.8793, 0.7647], ["O", "6g", 0.2109, 0.779, 0.2584]], "relaxed_in": "r²SCAN", "starting_structure": "a calculated one from the Alexandria database"}, "values": {"net_doping_per_cm3": [1e+18, 1e+19, 1e+20, 1e+21], "seebeck_coefficient_microvolt_per_K": {"300 K": [-664, -465, -266, -83], "600 K": [-732, -534, -336, -147], "900 K": [-776, -578, -380, -187]}, "seebeck_coefficient_with_scattering_by_density_of_states_microvolt_per_K": {"300 K": [-654, -456, -256, -50], "600 K": [-698, -499, -300, -99], "900 K": [-733, -535, -336, -138]}, "seebeck_coefficient_by_axis_microvolt_per_K": {"a": {"300 K": [-650, -452, -252, -83], "600 K": [-741, -543, -346, -171], "900 K": [-799, -601, -403, -215]}, "c": {"300 K": [-666, -468, -269, -82], "600 K": [-730, -532, -334, -142], "900 K": [-771, -573, -375, -181]}}, "conductivity_over_relaxation_time_1e18_per_ohm_m_s": {"300 K": [0.011, 0.11, 1.1, 9.0], "600 K": [0.0086, 0.086, 0.85, 7.4], "900 K": [0.0067, 0.066, 0.66, 5.9]}, "conductivity_over_relaxation_time_by_axis_1e18_per_ohm_m_s": {"a": {"300 K": [0.0028, 0.028, 0.27, 1.9], "600 K": [0.0022, 0.022, 0.21, 1.9], "900 K": [0.0018, 0.018, 0.18, 1.7]}, "c": {"300 K": [0.026, 0.26, 2.6, 23], "600 K": [0.021, 0.21, 2.1, 18], "900 K": [0.016, 0.16, 1.6, 14]}}, "fermi_level_above_the_conduction_band_bottom_eV": {"300 K": [-0.15, -0.09, -0.03, 0.07], "600 K": [-0.34, -0.22, -0.1, 0.04], "900 K": [-0.56, -0.38, -0.2, 0.0]}, "conductivity_mass_in_electron_masses": {"300 K": [2.6, 2.6, 2.7, 3.1], "600 K": [3.3, 3.3, 3.3, 3.8], "900 K": [4.2, 4.2, 4.3, 4.8]}, "seebeck_mass_in_electron_masses": {"300 K": [3.7, 3.7, 3.6, 2.9], "600 K": [3.2, 3.2, 3.1, 3.0], "900 K": [3.0, 3.0, 3.0, 2.9]}, "highest_power_factor_over_relaxation_time_1e10_W_per_m_K2_s": {"300 K": 9.1, "600 K": 16, "900 K": 21}, "doping_at_that_power_factor_per_cm3": {"300 K": 3e+20, "600 K": 7e+20, "900 K": 1e+21}, "seebeck_coefficient_at_that_power_factor_microvolt_per_K": {"300 K": -177, "600 K": -173, "900 K": -187}, "gap_of_these_bands_eV": 4.02}, "ground_state": {"method": "r²SCAN", "program": "dft", "energy_above_hull_meV_per_atom": 20, "magnetic_order": "none"}, "notes_on_the_results": {"notes": ["The bands have a gap of 4.02 eV, against a gap of 4.05 eV without spin–orbit coupling.", "Within 0.3 eV of their bottom, the conduction bands have minima at K (one valley), at a point near k = (0.15, 0, 0.35) (2 valleys, in one spin–orbit branch, 0.11 eV higher), at M (3 valleys, 0.13 eV higher), at a point near k = (0.25, 0, 0.5) (one valley, in one spin–orbit branch, 0.23 eV higher) and further off at other points. Here k is in the reciprocal axes of the conventional cell. Valleys with a barrier of under 15 meV between them count as one. Where the coupling parts the spins, a valley that is named for a point may lie beside it.", "The highest power factor is sought among the dopings of 10¹⁷ to 10²¹ per cm³ that give the coefficient the carriers' own sign, and leave the Fermi level within 0.5 eV of the gap. At 900 K it is still rising at one of those limits.", "The remaining notes are on the crystal's structure and ground state.", "The crystal lies 20 meV per atom above another structure of this formula, one built by analogy with a form of CdTa₂O₆, in space group Pbcn.", "Another structure of this formula, a measured one (COD 2002433) in space group P4_2/mnm, lies 14 meV per atom below the crystal."]}, "run_times": {"this_property": ["r²SCAN+SOC single point with band energies, 2 runs (27 atoms, 36 k-points): 51 s (bands at 27 k-points) and 94 s (bands at 73 k-points) on 16 vCPUs (Intel Xeon).", "BoltzTraP2, band interpolation and Boltzmann transport (27 atoms, 48 bands, 68 irreducible k-points): 12 s on 4 vCPUs (Intel Xeon).", "BoltzTraP2, band interpolation and search for valleys (27 atoms, 48 bands, 68 irreducible k-points): 3 s on 4 vCPUs (Intel Xeon).", "Together these used 40 vCPU-minutes."]}}